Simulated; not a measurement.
{"formula": "CaPt3As", "space_group": "I4mm", "property": "relaxed structure and formation energy", "method": {"name": "r²SCAN", "program": "our DFT code", "known_error": "On compounds other than oxides and halides in our tests, it missed measured formation enthalpies by 0.06 eV per atom and volumes by 1.6% on average. Its competing phases and elements may have used any of our builds. Put on one zero, their energies agreed within 0.13 meV per atom in nine of ten, but about one magnetic run in fifty ended in another state."}, "notes": ["A learned potential took the relaxation's first steps, and DFT finished it. No distortion of lower symmetry was looked for, except any that an order of spins or orbitals brings, so the crystal may be unstable against one.", "The values with spin–orbit coupling rest on a further run, with no atom moved. All the others leave it out. In our tests on six compounds, our DFT code and VASP differed by 0.01 eV per atom on average in the coupling's effect on the formation energy.", "The hull is built from a list of measured and predicted phases of these elements, in the same method. Most of those were relaxed by a learned potential and then loosely by DFT, which in a few left the potential's cell as it was.", "In our tests the cohesive energies of 22 transition metals missed by 0.4 eV per atom on average, and a compound carries its elements' errors in proportion.", "The states at the Fermi level are averaged over about 0.1 eV.", "A label such as Pt1 counts that element's sites, in the structure's order.", "The formation energy is relative to fcc Ca, fcc Pt and black As (not its usual form).", "Our list of phases has no other structure of this formula, so none was compared."], "values": {"formation_energy_eV_per_atom": -0.779, "energy_above_hull_meV_per_atom": 37, "cohesive_energy_eV_per_atom": 5.18, "band_gap_eV": 0.0, "states_at_fermi_level_per_eV_per_atom": 0.56, "unenhanced_sommerfeld_coefficient_mJ_per_K2_per_mol_of_atoms": 1.31, "density_g_per_cm3": 12.64, "volume_Å3_per_atom": 18.4, "magnetic_order": "none", "formation_energy_with_spin_orbit_eV_per_atom": -0.748, "band_gap_with_spin_orbit_eV": 0.0, "states_at_fermi_level_with_spin_orbit_per_eV_per_atom": 0.55, "dimensions_of_bonding": 3, "is_polar": true, "nearest_neighbours_Å": {"Pt–As": 2.32, "Ca–Pt": 3.0}, "neighbours": {"Ca": "12 Pt (4 at 3.00, 4 at 3.42 and 4 at 3.49 Å) and 4 As at 3.21 Å", "Pt1": "1 As at 2.32 Å, 4 Pt at 2.76 Å and 4 Ca at 3.00 Å", "Pt2": "2 As at 2.46 Å (111° apart), 6 Pt (2 at 2.76 and 4 at 2.87 Å) and 4 Ca (2 at 3.42 and 2 at 3.49 Å)", "As": "5 Pt (1 at 2.32 and 4 at 2.46 Å) and 4 Ca at 3.21 Å"}, "lowest_mixture_of_other_formulas": [{"formula": "CaPt3", "space_group": "R-3m", "share_of_atoms": 0.533, "formation_energy_eV_per_atom": -0.824, "structure_is_by_analogy": true}, {"formula": "CaPt4As6", "space_group": "C2/c", "share_of_atoms": 0.367, "formation_energy_eV_per_atom": -0.748, "structure_is_by_analogy": true}, {"formula": "CaPt2", "space_group": "Fd-3m", "share_of_atoms": 0.1, "formation_energy_eV_per_atom": -1.024, "structure_is_from": "the Materials Project"}], "energy_above_that_mixture_meV_per_atom": 37}, "structure": {"cell": {"a": 4.052, "c": 11.202}, "sites": [["Ca", "2a", 0, 0, 0], ["Pt", "2a", 0, 0, 0.4211], ["Pt", "4b", 0, 0.5, 0.2538], ["As", "2a", 0, 0, 0.6286]], "relaxed_in": "r²SCAN", "before_relaxation": {"source": "a calculated one from the Alexandria database", "space_group": "I4mm", "cell": {"a": 4.088, "c": 11.293}, "sites": [["Ca", "2a", 0, 0, 0], ["Pt", "2a", 0, 0, 0.4219], ["Pt", "4b", 0, 0.5, 0.2553], ["As", "2a", 0, 0, 0.6298]]}}, "notes_on_the_results": {"notes": ["Through its 4 As, Ca shares edges with 4 Ca, and corners with 4 Ca (Ca–As–Ca 127°). That count leaves out Pt.", "The relaxed crystal is itself among the listed phases, one from Alexandria.", "No lower state came from starting with parallel spins."]}, "run_times": {"relaxation_and_ground_state": ["The learned potential PET-MAD, first guess at the structure, which DFT may not use (5 atoms): 11 s on 4 vCPUs (AMD EPYC).", "Our DFT code, r²SCAN single point, 5 runs (5 atoms): from 9 s (400 k-points, light settings) to 17 s (400 k-points, spin-polarised, light settings) on 4 vCPUs (Intel Xeon), summing to 69 s.", "Our DFT code, r²SCAN relaxation (5 atoms, 400 k-points, 4 steps): 17 s on 4 vCPUs (Intel Xeon).", "Our DFT code, r²SCAN single point with band energies (5 atoms, 512 k-points, bands at 187 k-points): 37 s on 4 vCPUs (Intel Xeon).", "Our DFT code, r²SCAN single point with density of states (5 atoms, 243 k-points, 1,944-point k-mesh for the density of states): 21 s on 4 vCPUs (Intel Xeon).", "Our DFT code, r²SCAN+SOC single point with density of states (5 atoms, 243 k-points, 1,944-point k-mesh for the density of states): 13 s on 16 vCPUs (AMD EPYC).", "Together these used 14 vCPU-minutes."]}}